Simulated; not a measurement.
{"formula": "BaYb2CuO5", "space_group": "Pnma", "property": "the elastic constants, and the bulk, shear and Young's moduli", "method": {"name": "small strains, starting from the crystal as relaxed in r²SCAN+D4", "program": "our DFT code", "run_in": "r²SCAN+D4", "as_run": ["Our DFT code strained the relaxed crystal, in r²SCAN+D4."], "in_general": "The cell is strained slightly along each independent direction, its atoms are relaxed, and the elastic constants are read from the stresses, in the ground state's own method and magnetic order. The moduli are Hill's means for a dense polycrystal at 0 K. They say how a perfect crystal gives at first, and nothing of when it yields or breaks. Our DFT code, VASP or ABINIT gives the forces and stresses, and our own scripts fit the constants to them. Outside our DFT code they also relax the atoms, and they correct VASP's stress for its cutoff."}, "notes": ["Our DFT code strained the relaxed crystal, in r²SCAN+D4."], "values": {"bulk_modulus_in_GPa": null, "shear_modulus_in_GPa": null, "Young's_modulus_in_GPa": null}, "structure": {"cell": {"a": 11.998, "b": 5.584, "c": 7.058}, "sites": [["Ba", "4c", 0.0958, 0.25, 0.0693], ["Yb", "4c", 0.2129, 0.25, 0.6157], ["Yb", "4c", 0.4263, 0.25, 0.8964], ["Cu", "4c", 0.3391, 0.25, 0.2824], ["O", "4c", 0.399, 0.25, 0.5834], ["O", "8d", 0.0679, 0.5052, 0.6636], ["O", "8d", 0.2281, 0.0033, 0.3579]], "relaxed_in": "r²SCAN+D4", "starting_structure": "a measured one from the Crystallography Open Database"}, "notes_on_the_results": {"notes": ["Stiffness: no result. A strained cell's electrons did not reach self-consistency."]}, "run_times": {"this_calculation": ["Our DFT code, r²SCAN+D4 relaxation in a fixed cell for the elastic constants, with its SCF unconverged, 7 runs (36 atoms, 315 k-points, spin-polarised): 17 to 42 min each on 16 vCPUs, summing to 3.5 h.", "Our DFT code, r²SCAN+D4 relaxation in a fixed cell for the elastic constants, 2 runs (36 atoms, 315 k-points, spin-polarised): 26 min (7 steps) and 53 min (6 steps) on 16 vCPUs (AMD EPYC).", "Together these used 76 vCPU-hours."]}}